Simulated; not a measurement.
{"formula": "Zn2SnO4", "space_group": "P4_122", "property": "a dopant's or impurity's charge states, levels and formation energy", "of": {"defect": "Cu on Zn's site", "site": ["Zn", "4a", 0, 0.225, 0]}, "series": ["Guests on Zn's site in Zn2SnO4 (P4_122)", "Cu on Zn's site in different crystals"], "results": {"r²SCAN": {"method": {"name": "r²SCAN supercell at one k-point, searched from several starting structures in PBEsol, corrected for its size, and set against HSE06's band edges", "program": "VASP 6.6.1 for the supercells and the alignment of the band edges, and our DFT code for the host's permittivities, gap in HSE06 and competing phases, with our own scripts for the search, the relaxations and the size correction", "known_error": "As it's run here, against 45 measured levels of 3d metals on a site (19 in Si or Ge), this method was 0.21 eV off on average, or 17% of the gap (101% at worst), and mostly too high, where guessing mid-gap is 24% off. Any that it didn't find in the gap (8) count as at its edge. That missed our pass mark, since it often mistook the change from one guest to another. As it's run here, 30 levels of 3d metals were 0.19 eV from measured ones on average, or 22% of their mean depth, and mostly too high. Any that it didn't find in the gap (1) count as at its edge. The tests of the method as it's run here weren't blind: the calculation, and our rules for which values count, were refined after results on those cases had been seen, though nothing was fitted to them. With earlier builds and no larger supercell, a blind test passed our mark on 28 levels of Ti to Cu, nearly all in tetrahedral semiconductors, whose depths were 0.18 eV from measured ones on average (21% of the mean depth), though both in gaps of over 3.5 eV were 0.8 eV too high. Formation energies were checked only for 8 interstitial 3d metals in Si, and were 0.43 eV (16%) from measured ones on average, and mostly too low.", "formation_energies": "They are VASP's, and aren't shifted to our DFT code's, since no repeat in that code gave one. Only one of the host's elements is set by our DFT code's formation energy of the host. VASP's PAW files here are lighter, and on 247 binary compounds such files' formation energies differed from our DFT code's by 2% on average, but by up to 0.6 eV an ion in oxides."}, "values": {"stable_charges": null, "transition_levels": null, "formation_energy_with_fermi_level_at_valence_band_top_eV": null, "formation_energy_with_fermi_level_in_mid_gap_eV": null}}, "HSE06": {"method": {"name": "HSE06 supercell at one k-point, with the atoms relaxed from where r²SCAN left them after a search in PBEsol, and corrected for its size", "program": "Our DFT code, after the semilocal runs in VASP 6.6.1, with our own scripts for the search, the relaxations and the size correction", "known_error": "As it's run here, against 45 measured levels of 3d metals on a site (19 in Si or Ge), this method was 0.18 eV off on average, or 16% of the gap (101% at worst), where guessing mid-gap is 24% off. Any that it didn't find in the gap (7) count as at its edge. That missed our pass mark, since it often mistook the change from one guest to another. As it's run here, 30 levels of 3d metals were 0.18 eV from measured ones on average, or 21% of their mean depth. Any that it didn't find in the gap (5) count as at its edge. The tests of the method as it's run here weren't blind: the calculation, and our rules for which values count, were refined after results on those cases had been seen, though nothing was fitted to them."}, "values": {"stable_charges": null, "transition_levels": null}}, "DD-RSH-CAM": {"method": {"name": "DD-RSH-CAM supercell at one k-point, with the atoms relaxed from where r²SCAN left them after a search in PBEsol, and corrected for its size", "program": "Our DFT code, after the semilocal runs in VASP 6.6.1, with our own scripts for the search, the relaxations and the size correction", "known_error": "As it's run here, against 42 measured levels of 3d metals on a site (19 in Si or Ge), this method was 0.23 eV off on average, or 19% of the gap (89% at worst), where guessing mid-gap is 24% off. Any that it didn't find in the gap (7) count as at its edge. That missed our pass mark, since it often mistook the change from one guest to another. It gave no value for 3 more. As it's run here, 27 levels of 3d metals were 0.44 eV from measured ones on average, or 51% of their mean depth. We count that as a miss. Any that it didn't find in the gap (7) count as at its edge. It gave no value for 3 more, which may be the harder ones. The tests of the method as it's run here weren't blind: the calculation, and our rules for which values count, were refined after results on those cases had been seen, though nothing was fitted to them."}, "values": {"stable_charges": null, "transition_levels": null}}}, "agreement": "No functional gave this defect settled charges or levels, so there are none to compare.", "explaining_quantities": {"about": "These are for the first supercell, and the charges that came out stable, except those whose energy is only an estimate. Each functional relaxes from the last one's structure, and stops once it's predicted to gain under 8 meV more (16 in r²SCAN, after its first step), so distances may be a few hundredths of an Å off its own minimum, or still the last one's. One k-point can split bonds that should be equal, by as much as 6% for a soft centre in a narrow gap, and so a splitting of that size doesn't show a real distortion. A guest's move off its site may be false too. Orbitals are Kohn–Sham ones at the supercell's one k-point, which misses the band edges, and count from that functional's own valence-band top with no correction for the cell's charge, so they aren't transition levels. The nearest atoms needn't all be bonded.", "host_band_edges_on_r²SCAN's_structure_with_the_mean_potentials_aligned": {"r²SCAN": {"valence_band_top_eV": 0.0, "conduction_band_bottom_eV": 2.01}, "HSE06": {"valence_band_top_eV": -0.96, "conduction_band_bottom_eV": 2.31}}, "r²SCAN": {"moments_and_shares": "within VASP's atomic spheres", "nearest_atoms_of_the_replaced_atom_Å": {"O": [2.05, 2.05, 2.11, 2.11, 2.22, 2.22]}, "by_charge": {"+1": {"is_settled": false, "nearest_atoms_Å": {"O": [2.0, 2.0, 2.02, 2.02, 2.06, 2.06]}, "guest_off_its_site_Å": 0.1, "largest_move_of_a_host_atom_Å": 0.11, "the_cell's_moment_μB": 2, "moment_on_the_guest_μB": 0.93, "highest_filled_orbital": {"eV": -0.08, "percent_on_the_guest": 0}, "lowest_empty_orbital": {"eV": 0.9, "percent_on_the_guest": 54}}, "0": {"is_settled": false, "no_atom_moved_in_this_functional": true, "nearest_atoms_Å": {"O": [2.01, 2.04, 2.04, 2.08, 2.19, 2.33]}, "guest_off_its_site_Å": 0.06, "largest_move_of_a_host_atom_Å": 0.15, "the_cell's_moment_μB": 1, "moment_on_the_guest_μB": 0.67, "highest_filled_orbital": {"eV": 1.16, "percent_on_the_guest": 67}, "lowest_empty_orbital": {"eV": 2.1, "percent_on_the_guest": 72}}}}, "HSE06": {"moments_and_shares": "Hirshfeld's and Voronoi's, in our DFT code", "nearest_atoms_of_the_replaced_atom_Å": {"O": [2.05, 2.05, 2.11, 2.11, 2.22, 2.22]}, "by_charge": {"+1": {"is_settled": false, "nearest_atoms_Å": {"O": [1.98, 1.98, 2.01, 2.01, 2.05, 2.05]}, "guest_off_its_site_Å": 0.09, "largest_move_of_a_host_atom_Å": 0.13, "the_cell's_moment_μB": 2, "moment_on_the_guest_μB": 1.06, "highest_filled_orbital": {"eV": -0.04, "percent_on_the_guest": 0}, "lowest_empty_orbital": {"eV": 2.45, "percent_on_the_guest": 52}}, "0": {"is_settled": false, "nearest_atoms_Å": {"O": [2.01, 2.04, 2.04, 2.09, 2.19, 2.32]}, "guest_off_its_site_Å": 0.06, "largest_move_of_a_host_atom_Å": 0.14, "the_cell's_moment_μB": 1, "moment_on_the_guest_μB": 0.77, "highest_filled_orbital": {"eV": 0.61, "percent_on_the_guest": 36}, "lowest_empty_orbital": {"eV": 4.03, "percent_on_the_guest": 0}}}}, "DD-RSH-CAM": {"moments_and_shares": "Hirshfeld's and Voronoi's, in our DFT code", "nearest_atoms_of_the_replaced_atom_Å": {"O": [2.05, 2.05, 2.12, 2.12, 2.22, 2.22]}, "by_charge": {"+1": {"is_settled": false, "nearest_atoms_Å": {"O": [1.96, 1.96, 1.99, 1.99, 2.03, 2.03]}, "guest_off_its_site_Å": 0.09, "largest_move_of_a_host_atom_Å": 0.15, "the_cell's_moment_μB": 2, "moment_on_the_guest_μB": 1.34, "highest_filled_orbital": {"eV": -0.03, "percent_on_the_guest": 0}, "lowest_empty_orbital": {"eV": 5.09, "percent_on_the_guest": 64}}, "0": {"is_settled": false, "nearest_atoms_Å": {"O": [2.02, 2.05, 2.05, 2.1, 2.16, 2.29]}, "guest_off_its_site_Å": 0.05, "largest_move_of_a_host_atom_Å": 0.11, "the_cell's_moment_μB": 1, "moment_on_the_guest_μB": 0.88, "highest_filled_orbital": {"eV": 0.26, "percent_on_the_guest": 15}, "lowest_empty_orbital": {"eV": 5.52, "percent_on_the_guest": 0}}}}}, "structure": {"host": {"relaxed_in": "r²SCAN", "relaxed_by": "our DFT code", "cell": {"a": 6.133, "c": 8.615}, "sites": [["Zn", "4a", 0, 0.225, 0], ["Zn", "4c", 0.2538, 0.2538, 0.375], ["Sn", "4b", 0.5, 0.2339, 0], ["O", "8d", 0.0103, 0.2554, 0.7561], ["O", "8d", 0.2574, 0.4776, 0.9901]], "starting_structure": "a calculated one from the Alexandria database"}, "defect_in_r²SCAN": {"supercell_vectors_Å": [[6.133, 6.133, -8.615], [6.133, -6.133, -8.615], [-6.133, 6.133, -8.615]], "the_16_nearest_atoms_from_the_guest_by_charge_Å": {"+1, not settled": [["O", 1.48, -1.35, -0.03], ["O", -1.48, -1.35, 0.03], ["O", 0.04, 0.09, -2.02], ["O", -0.04, 0.09, 2.02], ["O", 1.5, 1.41, -0.07], ["O", -1.5, 1.41, 0.07], ["Zn", -1.38, -1.48, 2.16], ["Zn", 1.38, -1.48, -2.16], ["Sn", 1.44, 1.61, -2.17], ["Sn", -1.44, 1.61, 2.17], ["Sn", -3.07, -0.03, -0.01], ["Sn", 3.07, -0.03, 0.01], ["O", -2.9, 0.11, 2.06], ["O", 2.91, 0.11, -2.06], ["Zn", 1.55, -3.03, 1.08], ["Zn", -1.54, -3.03, -1.08]], "0, not settled": [["O", -1.52, -1.31, 0.03], ["O", 0.03, 0.11, -2.03], ["O", -0.07, 0.14, 2.03], ["O", 1.51, 1.43, -0.06], ["O", 1.63, -1.46, -0.07], ["O", -1.7, 1.59, 0.09], ["Zn", 1.36, -1.46, -2.11], ["Zn", -1.39, -1.43, 2.14], ["Sn", 1.42, 1.62, -2.15], ["Sn", 3.06, -0.05, 0.01], ["Sn", -1.46, 1.65, 2.14], ["Sn", -3.07, 0.03, -0.01], ["Zn", -1.56, -2.97, -1.07], ["Zn", 1.54, 0.12, 3.21], ["Zn", 1.56, -3.02, 1.09], ["O", 2.91, 0.14, -2.06]]}}}, "notes": {"on all the methods": ["Charges from +1 to −3 were calculated, in a supercell of 112 atoms whose images lie 12.2 Å apart. There, at one mean-value k-point, away from Γ, VASP relaxed 63 defect structures with PBEsol, and then, with r²SCAN, the best at each charge that the defect held. A relaxation stops, often at its first step in the second functional, once it is predicted to gain under 4 meV more in the first or 8 meV in the second (16 after its first step), and that gain is counted. One that runs out of steps may have up to 50 meV left. The size correction (after Kumagai and Oba) uses a static permittivity of 10.9. Each of two sites of Zn had its own search through the charges. The numbers here are for the site Zn1, on which the defect costs least in r²SCAN, to within 0.05 eV, at a charge of 0.", "The levels on the other site are only for information, and are from r²SCAN's energies, counted from HSE06's valence-band top. On Zn2 it costs 0.65 eV more in mid-gap, and has (+1/0) at 1.10 eV; (0/−1) at 2.96 eV.", "Only the nearest neighbours are listed, so longer bonds may be left out.", "An element's sites are numbered in the order in which the structure lists them.", "Every value leaves out spin–orbit coupling, which in r²SCAN hardly changes the host's gap.", "The host was relaxed with its symmetry kept. On a coarser k-mesh that both codes took, VASP's gap with the supercell's PAW files differs from our DFT code's in HSE06 by −0.052 eV (−1.6%), and in DD-RSH-CAM by −0.070 eV (−1.5%). The conduction-band bottom is set by our DFT code's gap, so depths below it from VASP's cells would change by as much against VASP's own.", "DD-RSH-CAM's share of exact exchange comes from the electronic permittivity in r²SCAN, and wasn't made self-consistent. Fitted to the screening in the random-phase approximation on r²SCAN's bands, its inverse range is 1.46 Å⁻¹.", "The search can miss a lower structure. In the quickest 59 settled defects of a random sample, twelve further random starting structures at each charge that they held lowered the least energy at some Fermi level by over 0.1 eV in 8, in r²SCAN's first supercell, and by up to 1.3 eV (26% of that gap). This record's search had no such random structures.", "To scale any error here, 0.1 eV is 3.1% of this crystal's gap in HSE06. The tests and other runs of ours that the methods' notes cite mostly used earlier builds of the programs."], "on r²SCAN": ["The band edges are HSE06's, by our DFT code, 3.3 eV apart, with the top placed by VASP. Aligned by the mean electrostatic potential, HSE06's valence-band top lies 0.96 eV below r²SCAN's, and its conduction-band bottom 0.30 eV above r²SCAN's, whose gap is 2.01 eV with the supercell's settings. Unless it is said below, a deep level stays put while those edges move, so its depth changes by that edge's shift.", "The defect's levels aren't settled, since at a charge of −1 and −2 a run didn't finish or didn't settle.", "The study goes on without counting those runs of the defect, so none of the numbers below is settled. That leaves no calculated state at a charge of −2, though one there may be stable. It may lie far lower, so any formation energy below may be far too high, and any charge beyond those that were calculated is a guess. As the Fermi level rises through the gap, the defect's charge goes from +1 to 0. (+1/0) lies 1.80 eV above the valence-band top and 1.47 eV below the conduction-band bottom.", "At a charge of 0, with one unpaired electron and 68% of the atoms' spin on one Cu, it has 6 O at 2.01 to 2.33 Å, where Zn had 6 O at 2.05 to 2.21 Å. At a charge of +1, with two unpaired electrons and 48% of the atoms' spin on one Cu, it has 6 O at 2.00 to 2.06 Å, where Zn had 6 O at 2.05 to 2.21 Å.", "Formation energy, not settled: 0.24 eV with the Fermi level in mid-gap (−1.39 eV at the valence-band top and 0.41 eV at the conduction-band bottom), under the conditions of growth that favour the defect most, with chemical potentials, counted from the elements at 0 K, of 0.00 eV for Cu and −1.71 eV for Zn, in equilibrium with solid CuO from the Materials Project and solid ZnO from the Materials Project. Where the energy is below zero, the defect would form until it had moved the Fermi level. These energies put the crystal 7 meV per atom above its competing phases of other formulas, which is within the functional's error, so it is taken as level with them, which narrows the chemical potentials' range or fixes them.", "At a charge of 0 the defect can capture a hole from the valence-band top, which frees 1.80 eV. Its luminescence isn't settled, since its levels aren't, so these numbers are only for information. The atoms then move, by 2.0 amu^½ Å in mass-weighted distance, and give 0.75 eV to phonons, so the emission peaks at 1.05 eV. Of that relaxation, 0.25 eV is the correction for the cell's size, mostly for the ions' polarisation beyond it. The motion and its forces are only those within the cell. By the forces that set off that motion, the phonons' mean energy is 43 meV, and so the Huang–Rhys factor is 17. That makes the band 0.42 eV wide at half its height in the cold, and 0.51 eV at 300 K. The two states' parabolas cross 0.37 eV up, which is the classical barrier to capture without light. Any error in HSE06's gap passes into these energies.", "At a charge of −1 and −2 at least one starting structure didn't settle, or moved atoms too far out for this cell, and is left out. Where Cu has a partly filled d or f shell, its levels are less sure, since r²SCAN misplaces such a shell.", "The chemical potentials rest on energies at 0 K in r²SCAN, by our DFT code, of the elements, the host and any competing phases, each relaxed within its symmetry and searched for lower magnetic states in small cells. Those phases were picked from lists of known and predicted crystals by earlier calculations and learned potentials' estimates, so one may have been missed. Unmeasured cells that seem to be only the host with a little of the guest weren't counted.", "The formation energy depends only on the difference between the two chemical potentials, and other pairs may give the same."], "on HSE06": ["The defect's levels aren't settled, since at a charge of −1 and −2 a run didn't finish or didn't settle. The study goes on without counting those runs of the defect, so none of the numbers below is settled. That leaves no calculated state at a charge of −2, though one there may be stable. It may lie far lower, so any formation energy below may be far too high, and any charge beyond those that were calculated is a guess.", "Our DFT code then relaxed the perfect cell and three of the defect's structures in HSE06, on the same lattice. The perfect cell's atoms moved by up to 0.02 Å, which gained 0.13 eV, and the defect's structures were given the same moves beforehand. The valence-band top and the gap of 3.31 eV are HSE06's by our DFT code for the crystal's own cell, whose atoms were relaxed likewise, but on a k-mesh and with its symmetry kept. That widened the gap by 0.04 eV.", "At each structure's end our DFT code searched for a lower electronic state, with the net spin free. The atoms were held in that search, so it can miss a state that is lower only once they have moved. For the states that count it found none more than 0.03 eV lower.", "As the Fermi level rises through the gap, the defect's charge goes from +1 to 0. (+1/0) lies 1.26 eV above the valence-band top and 2.05 eV below the conduction-band bottom.", "Counting from the valence-band top, the study from r²SCAN's energies, in HSE06's gap of 3.27 eV on r²SCAN's structure, has (+1/0) at 1.80 eV.", "At a charge of 0, with one unpaired electron and 75% of the atoms' spin on one Cu, it has 6 O at 2.01 to 2.32 Å, where Zn had 6 O at 2.05 to 2.21 Å. At a charge of +1, with two unpaired electrons and 53% of the atoms' spin on one Cu, it has 6 O at 1.98 to 2.05 Å, where Zn had 6 O at 2.05 to 2.21 Å.", "The defect's own relaxation in HSE06 gained 0.03 eV at +1, 0.00 eV at 0 and 0.10 eV at −1.", "At a charge of +1 the defect can capture an electron from the conduction-band bottom, which frees 2.05 eV. Its luminescence isn't settled, since its levels aren't, so these numbers are only for information. The atoms then move, by 2.0 amu^½ Å in mass-weighted distance, and give 1.03 eV to phonons, so the emission peaks at 1.02 eV. Of that relaxation, 0.29 eV is the correction for the cell's size, mostly for the ions' polarisation beyond it. The motion and its forces are only those within the cell. By the forces that set off that motion, the phonons' mean energy is 64 meV, and so the Huang–Rhys factor is 16. That makes the band 0.61 eV wide at half its height in the cold, and 0.66 eV at 300 K. The two states' parabolas cross 0.25 eV up, which is the classical barrier to capture without light. Any error in HSE06's gap passes into these energies.", "At a charge of −1 and −2 at least one starting structure didn't settle, or moved atoms too far out for this cell, and is left out. Where Cu has a partly filled d or f shell, its levels are less sure, since its starting structures and spins come from semilocal functionals, and a hybrid too can misplace such a shell."], "on DD-RSH-CAM": ["The defect's levels aren't settled, since at a charge of −1 and −2 a run didn't finish or didn't settle. The study goes on without counting those runs of the defect, so none of the numbers below is settled. That leaves no calculated state at a charge of −2, though one there may be stable. It may lie far lower, so any formation energy below may be far too high, and any charge beyond those that were calculated is a guess.", "Our DFT code then relaxed the perfect cell and three of the defect's structures in DD-RSH-CAM, on the same lattice. The perfect cell's atoms moved by up to 0.04 Å, which gained 0.55 eV, and the defect's structures were given the same moves beforehand. The valence-band top and the gap of 4.78 eV are DD-RSH-CAM's by our DFT code for the crystal's own cell, whose atoms were relaxed likewise, but on a k-mesh and with its symmetry kept. That widened the gap by 0.08 eV. DD-RSH-CAM's share of exact exchange falls from 100% at short range to 24% at long range, which is the inverse of the crystal's electronic permittivity, and is half way between at 0.3 Å.", "At each structure's end our DFT code searched for a lower electronic state, with the net spin free. The atoms were held in that search, so it can miss a state that is lower only once they have moved. For the states that count it found none more than 0.03 eV lower.", "As the Fermi level rises through the gap, the defect's charge goes from +1 to 0. (+1/0) lies 1.86 eV above the valence-band top and 2.92 eV below the conduction-band bottom.", "Counting from the valence-band top, the study from r²SCAN's energies, in HSE06's gap of 3.3 eV, has (+1/0) at 1.80 eV. That puts (+1/0) 1.47 eV below HSE06's conduction-band bottom.", "At a charge of 0, with one unpaired electron and 87% of the atoms' spin on one Cu, it has 6 O at 2.02 to 2.29 Å, where Zn had 6 O at 2.05 to 2.21 Å. At a charge of +1, with two unpaired electrons and 66% of the atoms' spin on one Cu, it has 6 O at 1.96 to 2.03 Å, where Zn had 6 O at 2.05 to 2.21 Å.", "The defect's own relaxation in DD-RSH-CAM gained 0.10 eV at +1, 0.02 eV at 0 and 0.12 eV at −1.", "At a charge of +1 the defect can capture an electron from the conduction-band bottom, which frees 2.92 eV. Its luminescence isn't settled, since its levels aren't, so these numbers are only for information. The atoms then move, by 2.0 amu^½ Å in mass-weighted distance, and give 1.26 eV to phonons, so the emission peaks at 1.67 eV. Of that relaxation, 0.30 eV is the correction for the cell's size, mostly for the ions' polarisation beyond it. The motion and its forces are only those within the cell. By the forces that set off that motion, the phonons' mean energy is 69 meV, and so the Huang–Rhys factor is 18. That makes the band 0.69 eV wide at half its height in the cold, and 0.74 eV at 300 K. The two states' parabolas cross 0.55 eV up, which is the classical barrier to capture without light. Any error in DD-RSH-CAM's gap passes into these energies.", "At a charge of −1 and −2 at least one starting structure didn't settle, or moved atoms too far out for this cell, and is left out. Where Cu has a partly filled d or f shell, its levels are less sure, since its starting structures and spins come from semilocal functionals, and a hybrid too can misplace such a shell."]}, "run_times": ["HSE06 single point, with a search for lower states, in our DFT code (112 atoms): 18 s on one H100.", "HSE06 relaxation, with a search for lower states, in our DFT code (112 atoms): 21 s on one H200.", "HSE06 band edges of the host in our DFT code (28 atoms): 30 s on 16 vCPUs (AMD EPYC).", "HSE06 relaxation of the host's own cell in our DFT code (28 atoms): 87 s on 8 vCPUs (AMD EPYC).", "HSE06 band edges of the host in our DFT code (28 atoms): 61 s on 8 vCPUs (AMD EPYC).", "HSE06 relaxation, with a search for lower states, in our DFT code, 4 runs (112 atoms): 836 to 1,719 s each on 16 vCPUs (AMD EPYC, Intel Xeon).", "DD-RSH-CAM single point, with a search for lower states, in our DFT code, 2 runs (112 atoms): 419 to 3,843 s each on 16 vCPUs (AMD EPYC, Intel Xeon).", "DD-RSH-CAM relaxation, with a search for lower states, in our DFT code, 4 runs (112 atoms): 544 to 3,116 s each on 16 vCPUs (AMD EPYC, Intel Xeon).", "DD-RSH-CAM band edges of the host in our DFT code (28 atoms): 41 s on 16 vCPUs (AMD EPYC).", "DD-RSH-CAM relaxation of the host's own cell in our DFT code (28 atoms): 169 s on 8 vCPUs (Intel Xeon).", "DD-RSH-CAM band edges of the host in our DFT code (28 atoms): 123 s on 8 vCPUs (AMD EPYC).", "HSE06 single point, with a search for lower states, in our DFT code (112 atoms): 1,325 s on 16 vCPUs (Intel Xeon)."]}